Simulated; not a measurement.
{"formula": "NiCoCrO4", "space_group": "P4_122", "property": "electric field gradients and quadrupole couplings", "method": {"name": "r²SCAN+U (U = 2.4 eV on Ni, 2.3 eV on Co and 1 eV on Cr)", "program": "our DFT code", "known_error": "In our tests on 74 crystals, none a known magnet or with a U, 83 quadrupole couplings lay typically 10% from the measured ones, but small ones can be far off, and in four salts with nearly degenerate d orbitals Fe's Mössbauer splittings were mostly 1.6 to 3 times too large."}, "notes": ["The gradients are for atoms at rest. Vzz is the tensor's principal value of largest size. A coupling is the size of eQVzz/h, for the isotope's tabulated quadrupole moment Q (Stone, IAEA, INDC(NDS)-0833, 2021). A site's number counts its element's sites in the structure's order.", "The gradient at Ni is less sure than the known error says. In our repeats of gradients over 0.3 × 10²¹ V/m² that passed our other checks, our DFT code's and VASP's sizes differed by over a quarter at 17 of 48 sites of Ni and 12 of 44 of Ir, against 4% of all others.", "The gradients are those of the magnetic state, whose order, uneven filling of the orbitals or slight distortion can give a site a gradient or an asymmetry that the structure's symmetry forbids. Where it makes a site's atoms differ, the largest is given. An NQR line leaves out the hyperfine field of that order, which would split it.", "The remaining notes are on the crystal's structure and ground state.", "In our tests on oxides, the gap in r²SCAN with a U missed measured ones by 0.5 eV on average, and was about as often too wide as too narrow.", "r²SCAN+U can choose the wrong magnetic order, or give one to a crystal that really has none."], "caution": "Some of these results are doubtful; see the notes after them.", "values": {"sites": {"Ni": {"Vzz_1e21_V_per_m2": -0.94, "asymmetry": 0.89, "isotope": "61Ni", "quadrupole_coupling_size_MHz": 3.69, "highest_NQR_line_MHz": 2.08}, "Co": {"Vzz_1e21_V_per_m2": 15.1, "asymmetry": 0.38, "Vzz_axis": "at 46° to its shortest bond (to O)", "isotope": "59Co", "quadrupole_coupling_size_MHz": 153, "highest_NQR_line_MHz": 32.4}, "Cr": {"Vzz_1e21_V_per_m2": -0.77, "asymmetry": 0.82, "isotope": "53Cr", "quadrupole_coupling_size_MHz": 2.79, "highest_NQR_line_MHz": 1.54}, "O1": {"Vzz_1e21_V_per_m2": 3.13, "asymmetry": 0.59, "isotope": "17O", "quadrupole_coupling_size_MHz": 1.94, "highest_NQR_line_MHz": 0.549}, "O2": {"Vzz_1e21_V_per_m2": 3.28, "asymmetry": 0.56, "isotope": "17O", "quadrupole_coupling_size_MHz": 2.03, "highest_NQR_line_MHz": 0.577}}}, "structure": {"cell": {"a": 5.816, "c": 8.346}, "sites": [["Ni", "4a", 0, 0.251, 0], ["Co", "4c", 0.2453, 0.2453, 0.375], ["Cr", "4b", 0.5, 0.249, 0], ["O", "8d", 0.0134, 0.2574, 0.7544], ["O", "8d", 0.2591, 0.4886, 0.9872]], "relaxed_in": "r²SCAN+U (U = 2.4 eV on Ni, 2.3 eV on Co and 1 eV on Cr)", "starting_structure": "a calculated one from the Open Quantum Materials Database"}, "ground_state": {"method": "r²SCAN+U", "program": "our DFT code", "energy_above_hull_meV_per_atom": 22, "magnetic_order": "ferrimagnetic"}, "notes_on_the_results": {"notes": ["By Löwdin's projections, Co's d orbitals hold 7.00 electrons, and dxy + dx²−y² − (dxz + dyz)/2 − dz² is +0.56, with z along the axis of Vzz. These counts move charge from anions to cations, so they compare only between sites with like neighbours, and to about 0.03 electron. A positive imbalance makes Vzz more positive, but uneven p orbitals, which aren't counted, often outweigh it.", "Where the asymmetry is near 1, Vzz's sign and axis say little.", "The remaining notes are on the crystal's structure and ground state.", "The electrons with a U may settle in several states, and this is the lowest that a search found in this cell."]}, "run_times": {"this_property": ["Our DFT code, r²SCAN+U single point with electric field gradients (28 atoms, 288 k-points, spin-polarised): 2.9 min on 16 vCPUs (AMD EPYC).", "Our DFT code, r²SCAN+U single point (28 atoms, 288 k-points, spin-polarised): 3.4 min on 16 vCPUs (AMD EPYC).", "Together these used 99 vCPU-minutes."]}}